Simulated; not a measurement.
{"series": "Core levels of the products of the adsorption of NF3 on the bare (110) faces of zinc-blende semiconductors", "what_changes": "the compound", "about": "These values are gathered from the members' own records, and the series may have further members that aren't given here. A pair of members is compared in the methods that have both. The methods disagree on it if two put it in opposite orders, each by more than any stated margin, and it's otherwise too close to tell if one is within that margin. Signs are counted likewise. A percentage is null where the mean size is within the margin. Agreement between methods doesn't show that they're right.", "quantities": [{"quantity": "F 1s binding energy from the clean face's vacuum level, in eV", "methods_and_checks": ["Plane-wave PAW DFT in VASP 6.6.1, as the difference of total energies with and without a core hole, corrected on a surface for the hole's periodic images. Each functional takes the same structure, which r²SCAN+rVV10 in our DFT code relaxed, mostly from a learned potential's proposal. Each element's binding energies are tied to one measured line, so the functionals' agreement on their size shows little, and it's their changes between members that test them. The runs have a frozen core, and on our test molecules r²SCAN's 2p shifts of Al, Si, P and S were on average 6 to 7% larger than all-electron PySCF's, by up to 0.6 eV, and some metals' were off by as large a share or more. A small shift whose initial- and final-state parts nearly cancel can be off by a larger one. A member with unlike atoms of an element gives the sort that its note names. Unless the quantity names an element, that atom can be of another element from one member to the next, as the one that binds comes first. Outside metals each face has its own zero, its vacuum level, so a change of binding energy between faces includes that of their potentials, and spectra wouldn't show it as it stands. Members can differ in their site and coverage, and their own records have the known errors."], "members": [{"member": "bare GaAs(110)", "note": "1s of F, bonded to Ga of the surface; the mean of 1 at 688.04 and 1 at 688.48 in r²SCAN; its sort is unchecked against measurements", "r²SCAN": 688.26, "HSE06": 688.15, "PBEsol": 688.29}, {"member": "bare InP(110)", "note": "1s of F, bonded to P of the surface; its sort is unchecked against measurements", "r²SCAN": 691.01, "HSE06": 690.87, "PBEsol": 690.87}, {"member": "bare In₀.₅Ga₀.₅As(110)", "note": "1s of F, bonded to Ga and In of the surface; its sort is unchecked against measurements", "r²SCAN": 689.29, "HSE06": 689.14, "PBEsol": 689.17}], "agreement": {"margin": 0.1, "all methods": {"on_each_member's_sign": {"agree": 3, "disagree": 0}, "on_each_pair's_order": {"agree": 3, "disagree": 0}}, "HSE06 against r²SCAN": {"on_each_member's_sign": {"agree": 3, "disagree": 0}, "on_each_pair's_order": {"agree": 3, "disagree": 0}, "mean_difference": -0.133, "mean_absolute_difference_as_percent_of_the_mean_size": 0.0, "mean_absolute_difference_in_changes_between_members_as_percent_of_their_mean_size": 1.5}, "PBEsol against r²SCAN": {"on_each_member's_sign": {"agree": 3, "disagree": 0}, "on_each_pair's_order": {"agree": 3, "disagree": 0}, "mean_difference": -0.0767, "mean_absolute_difference_as_percent_of_the_mean_size": 0.0, "mean_absolute_difference_in_changes_between_members_as_percent_of_their_mean_size": 6.2}}}, {"quantity": "shift from free NF3's F bonded to N, in eV", "methods_and_checks": ["Plane-wave PAW DFT in VASP 6.6.1, as the difference of total energies with and without a core hole, corrected on a surface for the hole's periodic images. Each functional takes the same structure, which r²SCAN+rVV10 in our DFT code relaxed, mostly from a learned potential's proposal. Each element's binding energies are tied to one measured line, so the functionals' agreement on their size shows little, and it's their changes between members that test them. The runs have a frozen core, and on our test molecules r²SCAN's 2p shifts of Al, Si, P and S were on average 6 to 7% larger than all-electron PySCF's, by up to 0.6 eV, and some metals' were off by as large a share or more. A small shift whose initial- and final-state parts nearly cancel can be off by a larger one. A member with unlike atoms of an element gives the sort that its note names. Unless the quantity names an element, that atom can be of another element from one member to the next, as the one that binds comes first. Outside metals each face has its own zero, its vacuum level, so a change of binding energy between faces includes that of their potentials, and spectra wouldn't show it as it stands. Members can differ in their site and coverage, and their own records have the known errors."], "members": [{"member": "bare GaAs(110)", "note": "1s of F, bonded to Ga of the surface; the mean of 1 at -6.75 and 1 at -6.32 in r²SCAN; counted from free NF3's F bonded to N; its sort is unchecked against measurements", "r²SCAN": -6.53, "HSE06": -6.7, "PBEsol": -6.48}, {"member": "bare InP(110)", "note": "1s of F, bonded to P of the surface; counted from free NF3's F bonded to N; its sort is unchecked against measurements", "r²SCAN": -3.79, "HSE06": -3.99, "PBEsol": -3.9}, {"member": "bare In₀.₅Ga₀.₅As(110)", "note": "1s of F, bonded to Ga and In of the surface; counted from free NF3's F bonded to N; its sort is unchecked against measurements", "r²SCAN": -5.51, "HSE06": -5.71, "PBEsol": -5.6}], "agreement": {"margin": 0.1, "all methods": {"on_each_member's_sign": {"agree": 3, "disagree": 0}, "on_each_pair's_order": {"agree": 3, "disagree": 0}}, "HSE06 against r²SCAN": {"on_each_member's_sign": {"agree": 3, "disagree": 0}, "on_each_pair's_order": {"agree": 3, "disagree": 0}, "mean_difference": -0.19, "mean_absolute_difference_as_percent_of_the_mean_size": 3.6, "mean_absolute_difference_in_changes_between_members_as_percent_of_their_mean_size": 1.1}, "PBEsol against r²SCAN": {"on_each_member's_sign": {"agree": 3, "disagree": 0}, "on_each_pair's_order": {"agree": 3, "disagree": 0}, "mean_difference": -0.05, "mean_absolute_difference_as_percent_of_the_mean_size": 1.6, "mean_absolute_difference_in_changes_between_members_as_percent_of_their_mean_size": 5.8}}}, {"quantity": "N 1s binding energy from the clean face's vacuum level, in eV", "methods_and_checks": ["Plane-wave PAW DFT in VASP 6.6.1, as the difference of total energies with and without a core hole, corrected on a surface for the hole's periodic images. Each functional takes the same structure, which r²SCAN+rVV10 in our DFT code relaxed, mostly from a learned potential's proposal. Each element's binding energies are tied to one measured line, so the functionals' agreement on their size shows little, and it's their changes between members that test them. The runs have a frozen core, and on our test molecules r²SCAN's 2p shifts of Al, Si, P and S were on average 6 to 7% larger than all-electron PySCF's, by up to 0.6 eV, and some metals' were off by as large a share or more. A small shift whose initial- and final-state parts nearly cancel can be off by a larger one. A member with unlike atoms of an element gives the sort that its note names. Unless the quantity names an element, that atom can be of another element from one member to the next, as the one that binds comes first. Outside metals each face has its own zero, its vacuum level, so a change of binding energy between faces includes that of their potentials, and spectra wouldn't show it as it stands. Members can differ in their site and coverage, and their own records have the known errors."], "members": [{"member": "bare GaAs(110)", "note": "1s of N in FN, bonded to F, and to As and Ga of the surface; its own record has a doubt; its sort is unchecked against measurements. Its energy was slow to settle, probably as electrons drifted into a level that the hole pulls down, so every functional's value may include some or all of that transfer.", "r²SCAN": 404.04, "HSE06": 404.21, "PBEsol": 404.1}, {"member": "bare InP(110)", "note": "1s of N, bonded to P and 3 In of the surface; its sort is unchecked against measurements", "r²SCAN": 402.07, "HSE06": 402.13, "PBEsol": 402.21}, {"member": "bare In₀.₅Ga₀.₅As(110)", "note": "1s of N in F2N, bonded to 2 F, and to As of the surface; its own record has a doubt; its sort is unchecked against measurements. Its energy was slow to settle, probably as electrons drifted into a level that the hole pulls down, so every functional's value may include some or all of that transfer.", "r²SCAN": 406.67, "HSE06": 406.93, "PBEsol": 406.62}], "agreement": {"margin": 0.1, "all methods": {"on_each_member's_sign": {"agree": 3, "disagree": 0}, "on_each_pair's_order": {"agree": 3, "disagree": 0}}, "HSE06 against r²SCAN": {"on_each_member's_sign": {"agree": 3, "disagree": 0}, "on_each_pair's_order": {"agree": 3, "disagree": 0}, "mean_difference": 0.163, "mean_absolute_difference_as_percent_of_the_mean_size": 0.0, "mean_absolute_difference_in_changes_between_members_as_percent_of_their_mean_size": 4.3}, "PBEsol against r²SCAN": {"on_each_member's_sign": {"agree": 3, "disagree": 0}, "on_each_pair's_order": {"agree": 3, "disagree": 0}, "mean_difference": 0.05, "mean_absolute_difference_as_percent_of_the_mean_size": 0.0, "mean_absolute_difference_in_changes_between_members_as_percent_of_their_mean_size": 4.1}}}, {"quantity": "shift from free NF3's N bonded to 3 F, in eV", "methods_and_checks": ["Plane-wave PAW DFT in VASP 6.6.1, as the difference of total energies with and without a core hole, corrected on a surface for the hole's periodic images. Each functional takes the same structure, which r²SCAN+rVV10 in our DFT code relaxed, mostly from a learned potential's proposal. Each element's binding energies are tied to one measured line, so the functionals' agreement on their size shows little, and it's their changes between members that test them. The runs have a frozen core, and on our test molecules r²SCAN's 2p shifts of Al, Si, P and S were on average 6 to 7% larger than all-electron PySCF's, by up to 0.6 eV, and some metals' were off by as large a share or more. A small shift whose initial- and final-state parts nearly cancel can be off by a larger one. A member with unlike atoms of an element gives the sort that its note names. Unless the quantity names an element, that atom can be of another element from one member to the next, as the one that binds comes first. Outside metals each face has its own zero, its vacuum level, so a change of binding energy between faces includes that of their potentials, and spectra wouldn't show it as it stands. Members can differ in their site and coverage, and their own records have the known errors."], "members": [{"member": "bare GaAs(110)", "note": "1s of N in FN, bonded to F, and to As and Ga of the surface; counted from free NF3's N bonded to 3 F; its own record has a doubt; its sort is unchecked against measurements. Its energy was slow to settle, probably as electrons drifted into a level that the hole pulls down, so every functional's value may include some or all of that transfer.", "r²SCAN": -10.17, "HSE06": -10.31, "PBEsol": -10.03}, {"member": "bare InP(110)", "note": "1s of N, bonded to P and 3 In of the surface; counted from free NF3's N bonded to 3 F; its sort is unchecked against measurements", "r²SCAN": -12.14, "HSE06": -12.39, "PBEsol": -11.92}, {"member": "bare In₀.₅Ga₀.₅As(110)", "note": "1s of N in F2N, bonded to 2 F, and to As of the surface; counted from free NF3's N bonded to 3 F; its own record has a doubt; its sort is unchecked against measurements. Its energy was slow to settle, probably as electrons drifted into a level that the hole pulls down, so every functional's value may include some or all of that transfer.", "r²SCAN": -7.54, "HSE06": -7.59, "PBEsol": -7.51}], "agreement": {"margin": 0.1, "all methods": {"on_each_member's_sign": {"agree": 3, "disagree": 0}, "on_each_pair's_order": {"agree": 3, "disagree": 0}}, "HSE06 against r²SCAN": {"on_each_member's_sign": {"agree": 3, "disagree": 0}, "on_each_pair's_order": {"agree": 3, "disagree": 0}, "mean_difference": -0.147, "mean_absolute_difference_as_percent_of_the_mean_size": 1.5, "mean_absolute_difference_in_changes_between_members_as_percent_of_their_mean_size": 4.3}, "PBEsol against r²SCAN": {"on_each_member's_sign": {"agree": 3, "disagree": 0}, "on_each_pair's_order": {"agree": 3, "disagree": 0}, "mean_difference": 0.13, "mean_absolute_difference_as_percent_of_the_mean_size": 1.3, "mean_absolute_difference_in_changes_between_members_as_percent_of_their_mean_size": 4.1}}}, {"quantity": "shift from the substrate's own line, of a surface atom that the species has changed, in eV", "methods_and_checks": ["Plane-wave PAW DFT in VASP 6.6.1, as the difference of total energies with and without a core hole, corrected on a surface for the hole's periodic images. Each functional takes the same structure, which r²SCAN+rVV10 in our DFT code relaxed, mostly from a learned potential's proposal. Each element's binding energies are tied to one measured line, so the functionals' agreement on their size shows little, and it's their changes between members that test them. The runs have a frozen core, and on our test molecules r²SCAN's 2p shifts of Al, Si, P and S were on average 6 to 7% larger than all-electron PySCF's, by up to 0.6 eV, and some metals' were off by as large a share or more. A small shift whose initial- and final-state parts nearly cancel can be off by a larger one. A member with unlike atoms of an element gives the sort that its note names. Unless the quantity names an element, that atom can be of another element from one member to the next, as the one that binds comes first. Outside metals each face has its own zero, its vacuum level, so a change of binding energy between faces includes that of their potentials, and spectra wouldn't show it as it stands. Members can differ in their site and coverage, and their own records have the known errors."], "members": [{"member": "bare GaAs(110)", "note": "2p3/2 of surface Ga bonded to 2 As, and to F of the species; its sort is unchecked against measurements", "r²SCAN": 0.38, "HSE06": 0.47, "PBEsol": 0.32}, {"member": "bare InP(110)", "note": "2p3/2 of surface P bonded to 2 F and N of the species; its sort is unchecked against measurements", "r²SCAN": 4.39, "HSE06": 4.5, "PBEsol": 3.98}, {"member": "bare In₀.₅Ga₀.₅As(110)", "note": "2p3/2 of surface Ga bonded to 3 As, and to F of the species; its sort is unchecked against measurements", "r²SCAN": 0.3, "HSE06": 0.32, "PBEsol": 0.25}], "agreement": {"margin": 0.1, "all methods": {"on_each_member's_sign": {"agree": 3, "disagree": 0}, "on_each_pair's_order": {"agree": 2, "disagree": 0, "too_close_to_tell": 1}}, "HSE06 against r²SCAN": {"on_each_member's_sign": {"agree": 3, "disagree": 0}, "on_each_pair's_order": {"agree": 2, "disagree": 0, "too_close_to_tell": 1}, "mean_difference": 0.0733, "mean_absolute_difference_as_percent_of_the_mean_size": 4.3, "mean_absolute_difference_in_changes_between_members_as_percent_of_their_mean_size": 2.2}, "PBEsol against r²SCAN": {"on_each_member's_sign": {"agree": 3, "disagree": 0}, "on_each_pair's_order": {"agree": 2, "disagree": 0, "too_close_to_tell": 1}, "mean_difference": -0.173, "mean_absolute_difference_as_percent_of_the_mean_size": 10.3, "mean_absolute_difference_in_changes_between_members_as_percent_of_their_mean_size": 8.8}}}]}